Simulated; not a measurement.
{"formula": "Ba2GdAlSe5", "space_group": "P-1", "property": "relaxed structure and formation energy", "method": {"name": "r²SCAN+rVV10", "program": "dft"}, "notes": ["A learned potential took the relaxation's first steps, and DFT finished it. No distortion of lower symmetry was looked for, except any that an order of spins or orbitals brings, so the crystal may be unstable against one.", "The hull is built from a list of measured and predicted phases of these elements, in the same method. Most of those were relaxed by a learned potential and then loosely by DFT, which in a few left the potential's cell as it was.", "A label such as Ba1 counts that element's sites, in the structure's order.", "Our list of phases has no other structure of this formula, so none was compared.", "The gap in r²SCAN+rVV10 is typically 20 to 30% too narrow, by our tests.", "r²SCAN+rVV10 can choose the wrong magnetic order, or give one to a crystal that really has none."], "structure": {"cell": {"a": 7.296, "b": 8.729, "c": 9.452, "alpha": 103.65, "beta": 102.86, "gamma": 107.56}, "sites": [["Ba", "2i", 0.1312, 0.4759, 0.2907], ["Ba", "2i", 0.1642, 0.9918, 0.2961], ["Gd", "2i", 0.4977, 0.2305, 0.9976], ["Al", "2i", 0.3034, 0.371, 0.6889], ["Se", "2i", -0.009, 0.2409, 0.4938], ["Se", "2i", 0.2018, 0.9102, 0.9452], ["Se", "2i", 0.2086, 0.4061, 0.9231], ["Se", "2i", 0.4804, 0.6478, 0.6861], ["Se", "2i", 0.4881, 0.1875, 0.6829]], "relaxed_in": "r²SCAN+rVV10", "before_relaxation": {"source": "a guess, made by putting other elements into another crystal's structure, and relaxing or resizing it with learned potentials", "space_group": "P-1", "cell": {"a": 7.4, "b": 8.806, "c": 9.559, "alpha": 103.66, "beta": 102.89, "gamma": 107.47}, "sites": [["Ba", "2i", 0.1267, 0.4741, 0.29], ["Ba", "2i", 0.1663, 0.9915, 0.2967], ["Gd", "2i", 0.4945, 0.2288, 0.996], ["Al", "2i", 0.3089, 0.3732, 0.6917], ["Se", "2i", 0.0015, 0.2434, 0.4974], ["Se", "2i", 0.2056, 0.9098, 0.9474], ["Se", "2i", 0.2119, 0.406, 0.9212], ["Se", "2i", 0.4879, 0.648, 0.6918], ["Se", "2i", 0.4961, 0.1944, 0.6862]]}}, "values": {"formation_energy_eV_per_atom": -2.027, "energy_above_hull_meV_per_atom": 0, "cohesive_energy_eV_per_atom": 4.92, "band_gap_eV": 2.09, "gap_is_direct": false, "least_direct_gap_eV": 2.34, "density_g_per_cm3": 5.36, "volume_Å3_per_atom": 29.39, "magnetic_order": "antiferromagnetic", "kind_of_order_is_decided_in_this_method": true, "net_moment_μB_per_formula_unit": 0.0, "dimensions_of_bonding": 3, "is_polar": false, "nearest_neighbours_Å": {"Al–Se": 2.34, "Gd–Se": 2.82, "Ba–Se": 3.23}, "neighbours": {"Ba1 and Ba2": "8 Se at 3.23 to 3.68 Å [more Se from 4.33 Å]", "Gd": "6 Se at 2.82 to 3.05 Å [GdSe₆ octahedron, angles 79 to 98°]", "Al": "4 Se (1 at 2.34, 2 at 2.38 and 1 at 2.44 Å) [AlSe₄ tetrahedron, angles 103 to 115°]", "Se1": "1 Al at 2.34 Å and 4 Ba at 3.23 to 3.30 Å", "Se2": "2 Gd at 2.82 and 2.83 Å (91° apart) and 3 Ba (1 at 3.32, 1 at 3.37 and 1 at 3.56 Å)", "Se3": "1 Al at 2.44 Å, 2 Gd at 3.02 and 3.05 Å and 3 Ba (1 at 3.40, 1 at 3.49 and 1 at 3.58 Å)", "Se4 and Se5": "1 Al at 2.38 Å, 1 Gd at 2.88 to 2.89 Å and 3 Ba at 3.29 to 3.68 Å"}, "shortest_distances_of_other_pairs_Å": {"Gd–Al": 3.59, "Ba–Al": 3.82}, "lowest_mixture_of_other_formulas": [{"formula": "Ba5Al2Se8", "space_group": "Cmce", "share_of_atoms": 0.417, "formation_energy_eV_per_atom": -2.004, "structure_is_by_analogy": true}, {"formula": "BaGd2Se4", "space_group": "Pnma", "share_of_atoms": 0.389, "formation_energy_eV_per_atom": -2.283, "structure_is_from": "the Materials Project"}, {"formula": "BaAl2Se4", "space_group": "Cccm", "share_of_atoms": 0.194, "formation_energy_eV_per_atom": -1.517, "structure_is_from": "the Materials Project"}], "energy_above_that_mixture_meV_per_atom": -9}, "notes_on_the_results": {"notes": ["The lowest orders that were compared lie within 1 meV per magnetic atom of each other, so in this method the crystal would order only below about 10 K, if at all, unless other pairs of spins couple more strongly.", "Through its 8 Se, Ba1 shares faces with 2 Ba, edges with 5 Ba, 3 Gd and 3 Al, and corners with 2 Ba, 3 Gd and 1 Al. Through its 8 Se, Ba2 shares faces with 2 Ba, edges with 5 Ba, 3 Gd and 2 Al, and corners with 2 Ba, 3 Gd and 2 Al. Through its 6 Se, Gd shares edges with 6 Ba, 2 Gd and 2 Al, and corners with 6 Ba. Through its 4 Se, Al shares edges with 5 Ba and 2 Gd, and corners with 3 Ba.", "The formation energy is relative to bcc Ba, ferromagnetic hcp Gd, fcc Al and trigonal Se.", "The relaxed crystal is itself among the listed phases, one built by analogy with a form of Ba₂GdGaSe₅.", "The band gap is indirect, from Γ to the zone-boundary point k = (0.5, 0, −0.5). The least direct gap lies at a point near k = (−0.49, 0.03, 0.39). Here k is in the reciprocal axes of the conventional cell."], "on_the_method": {"known_error": "On compounds with a large volume per atom in our tests, it missed measured formation enthalpies by 0.06 eV per atom and volumes by 1.7% on average. Its competing phases and elements may have used any of our builds. Put on one zero, their energies agreed within 0.13 meV per atom in nine of ten, but about one magnetic run in fifty ended in another state."}}, "run_times": {"relaxation_and_ground_state": ["The learned potential PET-OMat, first guess at the structure, which DFT may not use (18 atoms): 10 s on 4 vCPUs (AMD EPYC).", "r²SCAN+rVV10 single point, 23 runs (spin-polarised): from 16 s (18 atoms, 24 k-points, light settings) to 61 s (18 atoms, 80 k-points) on 16 vCPUs (Intel Xeon), summing to 10 min.", "r²SCAN+rVV10 relaxation (18 atoms, 18 k-points, spin-polarised, 7 steps): 53 s on 16 vCPUs (Intel Xeon).", "r²SCAN+rVV10 single point with band energies, 3 runs (18 atoms, 80 k-points, spin-polarised): from 62 s (bands at 93 k-points) to 84 s (bands at 15 k-points) on 16 vCPUs, summing to 3.8 min.", "Together these used 4.0 vCPU-hours."]}}